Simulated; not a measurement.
{"formula": "Ba3(BO3)P", "space_group": "P6_3/mmc", "property": "point defect", "of": {"defect": "B vacancy"}, "method": {"name": "HSE06 supercell at one k-point, with the atoms held where r²SCAN left them after a search in PBEsol, and corrected for its size", "program": "VASP 6.6.1, with our DFT code for the band gap and the permittivities, and pydefect 0.10.1 for the correction", "known_error": "This sort of defect wasn't checked systematically, but donors' levels deeper than 0.1 eV were 0.3 eV from measured ones on average, and anion vacancies' 0.5 eV; it binds localised holes less deeply than our study in r²SCAN, by up to 2 eV in the widest gaps."}, "notes": ["Charges from +1 to −3 were calculated, in a supercell of 48 atoms whose images lie 9.6 Å apart. There, at one mean-value k-point, away from Γ, VASP relaxed 19 defect structures with PBEsol, and then, with r²SCAN, the best at each charge that the defect held. A relaxation stops, often at its first step in the second functional, once it is predicted to gain under 4 meV more in the first or 8 meV in the second, and that gain is counted. One that runs out of steps may have up to 50 meV left. The size correction (after Kumagai and Oba) uses a static permittivity of 14.5 to 15.4 by axis.", "At a charge of −1 or above, the vacancy's holes can bond the anions around it in many ways. So further starting structures brought those anions together, or moved one towards the empty site. The most promising new structures, if any, were also relaxed in r²SCAN, and count where it finds them clearly lower. A still lower one isn't ruled out.", "Only the nearest neighbours are listed, so longer bonds may be left out.", "The remaining notes are on the crystal's structure and ground state.", "The gap in r²SCAN is typically 20 to 30% too narrow, by our tests."], "caution": "Some of these results are doubtful; see the notes after them.", "values": {"host_band_gap_eV": 2.27, "stable_charges": null, "transition_levels": [{"charges": "+1/0", "above_valence_band_eV": null, "below_conduction_band_eV": null}, {"charges": "0/-1", "above_valence_band_eV": null, "below_conduction_band_eV": null}, {"charges": "-1/-3", "above_valence_band_eV": 0.64, "below_conduction_band_eV": 1.63}]}, "structure": {"cell": {"a": 5.515, "c": 13.615}, "sites": [["Ba", "2b", 0, 0, 0.25], ["Ba", "4f", "1/3", "2/3", 0.5989], ["B", "2c", "1/3", "2/3", 0.25], ["P", "2a", 0, 0, 0], ["O", "6h", 0.4785, 0.957, 0.25]], "relaxed_in": "r²SCAN", "starting_structure": "a measured one from the Crystallography Open Database"}, "ground_state": {"method": "r²SCAN", "program": "our DFT code", "energy_above_hull_meV_per_atom": 0, "magnetic_order": "none"}, "notes_on_the_results": {"notes": ["VASP then ran HSE06 on five of the defect's structures and on the perfect cell, with the atoms held. Those are the states that were stable in r²SCAN or might become so, and the hybrid hasn't tested any other charge. The valence-band top is the perfect cell's highest level, moved by r²SCAN's step from its k-point to the true top, and the gap of 2.3 eV is HSE06's by our DFT code.", "As the Fermi level rises through the gap, the defect's charge seems to go from +1 to 0, then −1, then −3. (+1/0) isn't settled: at a charge of 0, its hole might trap itself in so polar a crystal, and no distortion that would trap it was calculated. The charge of +1 may not be stable at all, since the state at a charge of 0 may lie lower. (0/−1) isn't settled: at a charge of 0, its hole might trap itself in so polar a crystal, and no distortion that would trap it was calculated. Whatever that state's energy, the charges +1 and −1 cross 0.03 eV above the valence-band top and 2.24 eV below the conduction-band bottom, so the acceptor level is at least that deep. (−1/−3) lies 0.64 eV above the valence-band top and 1.63 eV below the conduction-band bottom. It takes more than one electron at once, but there the charge −2 lies 0.04 eV higher, so near that a negative U isn't shown.", "Counting from the valence-band top, the study from r²SCAN's energies, in the same gap, has (0/−1) not settled; (−1/−2) unsettled at 0.14 eV; (−2/−3) at 1.02 eV. That study's energy at a charge of −2 isn't plain r²SCAN's, whose self-interaction tends to spread a carrier. The trapped hole's energy is taken from its orbital, as calculated in the same structure without that carrier.", "At a charge of −3, its 3 nearest O (at first 1.39 Å away) move about 0.45 Å outwards. At a charge of −1, its 3 nearest O (at first 1.39 Å away) move by up to 0.6 Å outwards and 0.3 Å inwards, and two O have formed a bond of 1.51 Å. At a charge of +1, one O atom nearby moves 1.2 Å, into the empty site, and then has 2 O at 1.45 Å.", "With self-interaction taken out, the study in r²SCAN traps a hole 1.02 eV from the valence-band top, at a charge of −2. Methods can differ by half an eV or more on such a carrier, even on one structure.", "The study in r²SCAN has these doubts, which the hybrid hasn't tested. With the Fermi level at the valence-band top, P on B's site and a distant vacancy of P together cost 6.9 eV less, so there this vacancy may turn into such a pair."]}, "run_times": {"this_property": ["Our DFT code, r²SCAN single point (16 atoms, 32 k-points): 7 s on 4 vCPUs (AMD EPYC).", "Our DFT code, HSE06 single point with band energies (16 atoms, 32 k-points, bands at 1 k-point): 40 s on 16 vCPUs (AMD EPYC).", "Our DFT code, r²SCAN single point with band energies (16 atoms, 81 k-points, bands at 4 k-points): 11 s on 4 vCPUs (AMD EPYC).", "Our DFT code, r²SCAN DFPT Γ-point phonons, permittivity and Born charges with their ground state (16 atoms, 50 k-points, further k-points of its own for the field's response): 51 s on 16 vCPUs (AMD EPYC).", "pydefect, finite-size charge corrections, 30 runs: 2 to 5 s each on 4 vCPUs, summing to 65 s.", "Its runs, timed or not, include those on the perfect crystal, and the semilocal search for the defect's structures."]}}